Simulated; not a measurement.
{"formula": "RbUO2(NO3)3", "space_group": "R-3c", "property": "spin–orbit splittings at the band edges", "method": {"name": "r²SCAN with spin–orbit coupling", "program": "dft", "known_error": "In our tests on 11 semiconductors with no atom heavier than tellurium, r²SCAN's split-off energies were typically 5% under the measured ones (in Carrier and Wei, arXiv:cond-mat/0403409), while its gaps are usually too narrow, and its spin splittings have had only one test against measurement (Sakano et al., arXiv:1205.3005)."}, "notes": ["The bands, and so the gap, were made self-consistent with spin–orbit coupling, with no atom moved.", "The crystal has an inversion, which with time reversal keeps every level twofold, so no band's spins are split.", "Coordinates of k are in the reciprocal axes of the conventional cell.", "The remaining notes are on the crystal's structure and ground state.", "Where empty 5f levels set the gap, that in r²SCAN can be far narrower than a hybrid functional's, and we haven't tested it against measurement.", "With spin–orbit coupling a gap in r²SCAN is usually too narrow, so it needn't be nearer the real one than the gap without."], "structure": {"cell": {"a": 9.425, "c": 18.851}, "sites": [["Rb", "6b", 0, 0, 0], ["U", "6a", 0, 0, 0.25], ["N", "18e", 0.3096, 0, 0.25], ["O", "12c", 0, 0, 0.1563], ["O", "18e", 0.4381, 0, 0.25], ["O", "36f", 0.0302, 0.4951, 0.911]], "relaxed_in": "r²SCAN", "starting_structure": "a measured one from the Crystallography Open Database"}, "values": {"r²SCAN_gap_without_the_coupling_eV": 3.05, "r²SCAN_gap_with_the_coupling_eV": 2.7, "valence_top_at": "Γ", "conduction_bottom_at": "zone-boundary point k = (0, 0.5, 1)", "valence_spin_splitting_meV": 0, "valence_spin_splitting_coefficient_α_eV_Å": 0, "conduction_spin_splitting_meV": 0, "conduction_spin_splitting_coefficient_α_eV_Å": 0}, "ground_state": {"method": "r²SCAN", "program": "dft", "energy_above_hull_meV_per_atom": 0, "magnetic_order": "none"}, "notes_on_the_results": {"notes": ["Without the coupling, neither edge is a threefold level that lies clear of the other bands, so no split-off energy is given."]}, "run_times": {"this_property": ["r²SCAN+SOC single point with band energies (32 atoms, 3×3×3 k-mesh, with a search for the band edges over many further k-points): 17 s on 16 vCPUs (AMD EPYC)."]}}